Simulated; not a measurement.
{"formula": "Cu2Pt3O8", "space_group": "C2/m", "property": "electric field gradients and quadrupole couplings", "method": {"name": "r²SCAN+U (U = 3 eV on Cu)", "program": "dft", "known_error": "In our tests on 74 crystals, none a known magnet or with a U, 83 quadrupole couplings lay typically 10% from the measured ones, but small ones can be far off, and in four salts with nearly degenerate d orbitals Fe's Mössbauer splittings were mostly 1.6 to 3 times too large."}, "notes": ["The gradients are for atoms at rest. Vzz is the tensor's principal value of largest size. A coupling is the size of eQVzz/h, for the isotope's tabulated quadrupole moment Q (Stone, IAEA, INDC(NDS)-0833, 2021). A site's number counts its element's sites in the structure's order.", "Spin–orbit coupling is left out, which can move the gradients at and beside Pt. In our tests it moved some heavy elements' by next to nothing, and Bi's in Bi₂Se₃ by over half.", "The gradients are those of the magnetic state, whose order, uneven filling of the orbitals or slight distortion can give a site a gradient or an asymmetry that the structure's symmetry forbids. Where it makes a site's atoms differ, the largest is given. An NQR line leaves out the hyperfine field of that order, which would split it.", "The remaining notes are on the crystal's structure and ground state.", "In our tests on ten oxides and oxychlorides of divalent Cu, the gap in r²SCAN with a U missed measured ones by 0.4 eV on average, and was from 1.0 too narrow to 0.4 too wide.", "r²SCAN+U can choose the wrong magnetic order, or give one to a crystal that really has none.", "Where Cu is beyond divalent, the gap and the moments can be false: r²SCAN with a U gave both to LaCuO₃, whose films are paramagnetic metals (Wang et al., arXiv:2504.07369, 2025)."], "caution": "Some of these results are doubtful; see the notes after them.", "structure": {"cell": {"a": 9.49, "b": 5.966, "c": 5.328, "beta": 101.09}, "sites": [["Cu", "4i", 0.2921, 0, 0.9396], ["Pt", "2a", 0, 0, 0], ["Pt", "4h", 0, 0.2525, 0.5], ["O", "4i", 0.1067, 0, 0.3627], ["O", "4i", 0.3937, 0, 0.6272], ["O", "8j", 0.1239, 0.2289, 0.8563]], "relaxed_in": "r²SCAN+U (U = 3 eV on Cu)", "starting_structure": "a calculated one from the Alexandria database"}, "values": {"sites": {"Cu": {"Vzz_1e21_V_per_m2": -24.0, "asymmetry": 0.09, "Vzz_axis": "towards a neighbouring O", "isotope": "63Cu", "quadrupole_coupling_size_MHz": 128, "highest_NQR_line_MHz": 64.0}, "Pt1": {"Vzz_1e21_V_per_m2": null}, "Pt2": {"Vzz_1e21_V_per_m2": null}, "O1": {"Vzz_1e21_V_per_m2": -6.71, "asymmetry": 0.46, "isotope": "17O", "quadrupole_coupling_size_MHz": 4.15, "highest_NQR_line_MHz": 1.2}, "O2": {"Vzz_1e21_V_per_m2": -17.2, "asymmetry": 0.19, "isotope": "17O", "quadrupole_coupling_size_MHz": 10.7, "highest_NQR_line_MHz": 3.17}, "O3": {"Vzz_1e21_V_per_m2": -7.72, "asymmetry": 0.48, "isotope": "17O", "quadrupole_coupling_size_MHz": 4.78, "highest_NQR_line_MHz": 1.38}}}, "ground_state": {"method": "r²SCAN+U", "program": "dft", "energy_above_hull_meV_per_atom": 79, "magnetic_order": "antiferromagnetic"}, "notes_on_the_results": {"notes": ["In 10²¹ V/m², Vzz comes out as −13.1 (asymmetry 0.29) at Pt1 and +13.0 (asymmetry 0.46) at Pt2. That isn't given as a value, since it's what is left of large parts that cancel, on which our codes have disagreed.", "By Löwdin's projections, Cu's d orbitals hold 9.28 electrons, and dxy + dx²−y² − (dxz + dyz)/2 − dz² is −0.64, with z along the axis of Vzz. These counts move charge from anions to cations, so they compare only between sites with like neighbours, and to about 0.03 electron. A positive imbalance makes Vzz more positive, but uneven p orbitals, which aren't counted, often outweigh it.", "The remaining notes are on the crystal's structure and ground state.", "The electrons with a U may settle in several states, and this is the lowest that a search found in this cell."]}, "run_times": {"this_property": ["r²SCAN+U single point with electric field gradients (13 atoms, 288 k-points, spin-polarised): 40 s on 16 vCPUs (AMD EPYC).", "r²SCAN+U single point (13 atoms, 288 k-points, spin-polarised): 46 s on 16 vCPUs (AMD EPYC).", "Together these used 23 vCPU-minutes."]}}